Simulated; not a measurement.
{"formula": "Sr5Al", "space_group": "P4/mmm", "property": "magnetic moments under pressure", "method": {"name": "r²SCAN, from cells of slightly less and more volume with the shape and atoms relaxed, at 0 K", "program": "dft", "known_error": "In our tests of r²SCAN on three strongly magnetic metals, the net moment's fall with pressure was within 12% of the measured one in two of them, but three times too small in YFe₂, and in 29 crystals whose d ln m/d ln V was 1 or more, another meta-GGA found no magnetic order in half, and typically differed by a factor of two in the rest."}, "caution": "The crystal's structure or ground state is in some doubt; see the notes after the results.", "structure": {"cell": {"a": 4.024, "c": 17.465}, "sites": [["Sr", "1a", 0, 0, 0], ["Sr", "2g", 0, 0, 0.3886], ["Sr", "2h", 0.5, 0.5, 0.1924], ["Al", "1d", 0.5, 0.5, 0.5]], "relaxed_in": "r²SCAN", "starting_structure": "a calculated one from the Alexandria database"}, "values": {"log_moment_slope_with_log_volume": -0.35, "hydrostatic_bulk_modulus_GPa": 15.4}, "ground_state": {"method": "r²SCAN", "program": "dft", "energy_above_hull_meV_per_atom": 36, "magnetic_order": "antiferromagnetic"}, "notes_on_the_results": {"notes": ["With 2% less and more volume (steps of 0.02 in ln V), and the shape and atoms relaxed, in the same magnetic order, the pressure changes by +0.32 and −0.30 GPa, which is a bulk modulus of 15.4 GPa. Each 1% of volume changes a by 0.36% and c by 0.27%.", "The integral of the spin density's size, which is 0.42 μB per atom, changes by +0.66% when squeezed and by −0.74% when stretched, so d ln m/d ln V is −0.35.", "The remaining notes are on the crystal's structure and ground state.", "DFT often gives a metal weak moments that the real one lacks, so this one's may not be real."]}, "run_times": {"this_property": ["r²SCAN relaxation in a fixed cell, 5 runs (12 atoms, 144 k-points, spin-polarised): from 47 s (1 step) to 88 s (3 steps) on 16 vCPUs (Intel Xeon), summing to 5.3 min."]}}